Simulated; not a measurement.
{"formula": "Ca3CuGa3Ge2", "space_group": "P-62m", "property": "optical response and colour of a metal", "method": {"name": "r²SCAN", "program": "dft", "known_error": "In our tests on 21 metals, its reflectance near 633 nm missed the measured one by 4 percentage points in the median, but by 19 to 28 in copper, TiN and AuAl₂, and in an earlier test by 38 in VN."}, "notes": ["The spectrum is that of independent particles, without local fields or spin–orbit coupling. The free electrons' damping isn't calculated, but taken as 0.1 eV. The transitions between bands are smeared by 0.1 eV, and their lifetimes, which would smooth peaks and dips, are left out.", "A reflectance is a flat surface's at normal incidence, and the colour is that of its mirror reflection in daylight. They and ε are means over polarisations. The film is free-standing and has that mean ε, and the sunlight is AM1.5G. The sphere is far smaller than the wavelength, and a value for a range is a mean over photon energy. The dip is the lowest clear local minimum from 390 to 750 nm, and its place is only rough.", "The lowest plasmon is taken as the first energy at which ε₁ rises through zero with an ε₂ under 2, or under 5 if that zero is sharp. The strongest peak of energy loss can lie far higher. Over 8 eV ε₁ often grazes zero, so the plasmon can be many eV wide, and another zero could have counted. Its energy hasn't been tested against measurement."], "structure": {"cell": {"a": 6.976, "c": 4.302}, "sites": [["Ca", "3f", 0.4172, 0, 0], ["Cu", "1a", 0, 0, 0], ["Ga", "3g", 0.7664, 0, 0.5], ["Ge", "2d", "1/3", "2/3", 0.5]], "relaxed_in": "r²SCAN", "starting_structure": "a calculated one from the Alexandria database"}, "values": {"unscreened_plasma_energy_of_free_electrons_eV": 3.4, "least_unscreened_plasma_energy_over_polarisations_eV": 3.21, "polarisation_of_plasmon_and_onset": "along c", "lowest_plasmon_eV": 13.5, "interband_onset_eV": null, "reflectance_percent": {"450 nm": 56, "550 nm": 64, "633 nm": 60, "650 nm": 57}, "permittivity_at_633_nm": {"ε1": 8.4, "ε2": 39}, "dip_in_reflectance": {"wavelength_nm": 700, "reflectance_percent": 51}, "interband_ε2": {"0.5 eV": 7.1, "0.75 eV": 12, "1 eV": 32, "1.25 eV": 45, "1.5 eV": 33, "2 eV": 40, "3 eV": 14, "5 eV": 5.4}, "colour_CIELAB": {"L*": 84, "a*": -3, "b*": 7, "C*": 7}, "sunlight_absorbed_by_an_opaque_piece_percent": 42, "daylight_through_a_10_nm_film_percent": 15, "width_of_hyperbolic_range_eV": 0.04, "absorption_of_a_small_sphere_in_water_um2_per_um3": {"400 to 700 nm": 14, "700 to 1350 nm": 4.0}, "mean_interband_ε2_from_800_to_2500_nm": 28}, "ground_state": {"method": "r²SCAN", "program": "dft", "energy_above_hull_meV_per_atom": 48, "magnetic_order": "none"}, "notes_on_the_results": {"notes": ["The free electrons' plasma energy is 3.40 eV (3.2 across c and 3.8 along c). The plasmon is given for light polarised along c, where the crystal conducts best. That polarisation's ε₁ first rises through zero at 0.70 eV, but with an ε₂ of 7.5 that is too damped to count as a plasmon. The lowest zero that is sharp, or has little loss, is the plasmon at 13.50 eV.", "Up to 8 eV, the mean ε₂ of the transitions between bands has local peaks of 46 at 1.3 eV and 40 at 2.0 eV. For light polarised along c, the ε₂ of the transitions between bands is already over 1 at 0.3 eV, the lowest energy that is looked at, so no onset is given. A clear window, in which it stays under 1 just above the plasmon, is looked for only where the plasmon lies under 5 eV.", "At 633 nm, by axis, ε is 7.1 + 46i across c and 11 + 24i along c. Depending on the polarisation, it reflects 64% across c and 52% along c, a contrast of 12 points.", "Between 0.5 and 5 eV, a small sphere of it in water absorbs with its most prominent peak at 1.64 eV, where its cross-section for each volume is 7.7 μm² per μm³ and ε is 1.7 + 12i for the polarisation that absorbs most. By 5 eV that cross-section has risen further, to 92. The sphere's plasmon needs ε₁ near −3.5 and a small ε₂.", "From 2.92 eV to 4.54 eV, ε₁ is negative for one polarisation and positive for another, and that is the widest of several such stretches. But to count as hyperbolic it has to be larger in size than ε₂ in both, and no such range is 0.05 eV wide. Within that stretch it comes nearest at 3.48 eV, where ε is −9.2 + 13i across c and 3.8 + 6.8i along c."]}, "run_times": {"this_property": ["r²SCAN single point with independent-particle optics (9 atoms, 490 k-points, 127 bands, k·p interpolation between the k-points): 88 s on 4 vCPUs (AMD EPYC)."]}}